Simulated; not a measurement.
{"formula": "Lu2ZrO5", "space_group": "Cmcm", "property": "point defect", "of": {"defect": "O vacancy", "site": ["O", "8f", 0, 0.0481, 0.6182]}, "method": {"name": "r²SCAN supercell at one k-point, searched from several starting structures in PBEsol, corrected for its size, and set against HSE06's band edges", "program": "VASP 6.6.1, with our DFT code for the band edges and the permittivity, and pydefect 0.10.1 for the correction", "known_error": "Seven anion vacancies' levels were 0.6 eV from measured ones on average; formation energies were 0.5 eV off for Schottky and Frenkel pairs, nearly all in halides, and a like calculation of neutral oxygen vacancies was 0.8 eV off."}, "notes": ["The remaining notes are on the crystal's structure and ground state.", "The gap in r²SCAN is typically 20 to 30% too narrow, by our tests."], "caution": "Some of these results are doubtful; see the notes after them.", "values": {"host_band_gap_eV": 5.8, "stable_charges": [2, 1, 0, -1], "transition_levels": [{"charges": "+2/+1", "above_valence_band_eV": 3.09, "below_conduction_band_eV": 2.71}, {"charges": "+1/0", "above_valence_band_eV": 4.11, "below_conduction_band_eV": 1.69}, {"charges": "0/-1", "above_valence_band_eV": 5.23, "below_conduction_band_eV": 0.57}], "formation_energy_with_fermi_level_at_valence_band_top_eV": {"+2": -5.81, "+1": -2.72, "0": 1.39, "-1": 6.61, "-2": 12.49}, "formation_energy_with_fermi_level_in_mid_gap_eV": -0.01, "growth_for_these_energies": {"favours_the_defect": "most", "chemical_potentials_from_elements_at_0_K_eV": {"O": -5.53}, "in_equilibrium_with": ["the phases into which the crystal would decompose, in its place", "solid Lu₂O₃ from the Materials Project", "solid Lu₄Zr₃O₁₂ from the Materials Project", "solid ZrO (structure by analogy)"]}, "opposite_growth": {"chemical_potentials_from_elements_at_0_K_eV": {"O": -1.1}, "in_equilibrium_with": ["the phases into which the crystal would decompose, in its place", "O₂ gas at 1000 K and 1 bar"], "adds_to_formation_energy_eV": 4.43}, "unpaired_electrons": {"+2": 0, "+1": 1, "0": 0, "-1": 1}, "capture_of_a_carrier": {"charge_before": 1, "captures": "hole", "zero_phonon_line_eV": 3.09, "relaxation_energy_eV": 1.21, "mean_phonon_energy_meV": 47, "huang_rhys_factor": 25.6, "classical_barrier_to_nonradiative_capture_eV": 0.74, "emission_peak_if_radiative_eV": 1.89, "emission_width_at_300_K_eV": 0.66}}, "structure": {"cell": {"a": 4.059, "b": 10.937, "c": 10.772}, "sites": [["Lu", "8f", 0, 0.1397, 0.0641], ["Zr", "4c", 0, 0.8201, 0.25], ["O", "4c", 0, 0.2556, 0.25], ["O", "8f", 0, 0.0481, 0.6182], ["O", "8f", 0, 0.2948, 0.5828]], "relaxed_in": "r²SCAN", "starting_structure": "a calculated one, made by putting other elements into a structure from the Materials Project or the Crystallography Open Database and relaxing it with the learned potential PET-OMat"}, "ground_state": {"method": "r²SCAN", "program": "our DFT code", "energy_above_hull_meV_per_atom": 37, "magnetic_order": "none"}, "notes_on_the_results": {"notes": ["Charges from +2 to −2 were calculated, in a supercell of 80 atoms whose images lie 10.8 Å apart. There, at one mean-value k-point, away from Γ, VASP relaxed 13 defect structures with PBEsol, and then, with r²SCAN, the best at each charge that the defect held. A relaxation stops, often at its first step in the second functional, once it is predicted to gain under 4 meV more in the first or 8 meV in the second, and that gain is counted. One that runs out of steps may have up to 50 meV left. The size correction (after Kumagai and Oba) uses a static permittivity of 9.3 to 15.4 by axis. Of three sites it is on the one that is lowest at a charge of +2, by 0.53 and 0.57 eV in PBEsol. Its other charges were started only there, and on another site its levels may differ.", "Aligned by the mean electrostatic potential, HSE06's valence-band top lies 0.92 eV below r²SCAN's, and its conduction-band bottom 0.33 eV above r²SCAN's, whose gap is 4.55 eV with the supercell's settings. Unless it is said below, a deep level stays put while those edges move, so its depth changes by that edge's shift.", "At a charge of +2, its nearest Zr (at first 2.02 Å away) moves about 0.3 Å outwards, and its 2 nearest Lu (at first 2.13 to 2.20 Å away) move about 0.25 Å outwards. At a charge of +1, with one unpaired electron and 67% of the atoms' spin on two Lu and one Zr, its nearest Zr (at first 2.02 Å away) moves about 0.1 Å outwards, and its 2 nearest Lu (at first 2.13 to 2.20 Å away) move about 0.1 Å outwards. At a charge of 0, its nearest Zr (at first 2.02 Å away) moves by under 0.05 Å on average, and its 2 nearest Lu (at first 2.13 to 2.20 Å away) move by under 0.05 Å on average. At a charge of −1, with one unpaired electron and 73% of the atoms' spin on one Zr, its nearest Zr (at first 2.02 Å away) moves about 0.15 Å inwards, and its 2 nearest Lu (at first 2.13 to 2.20 Å away) move about 0.05 Å inwards.", "These energies put the crystal 37 meV per atom above its competing phases of other formulas, so it is taken as level with them, which narrows the chemical potentials' range or fixes them.", "At a charge of +1 the defect can capture a hole from the valence-band top, which frees 3.09 eV. The atoms then move, by 4.2 amu^½ Å in mass-weighted distance, and give 1.21 eV to phonons, so the emission peaks at 1.89 eV. Of that relaxation, 0.35 eV is the correction for the cell's size, mostly for the ions' polarisation beyond it. The motion and its forces are only those within the cell. By the forces that set off that motion, the phonons' mean energy is 47 meV, and so the Huang–Rhys factor is 26. That makes the band 0.56 eV wide at half its height in the cold, and 0.66 eV at 300 K. The two states' parabolas cross 0.74 eV up, which is the classical barrier to capture without light. Any error in HSE06's gap passes into these energies. Stiff modes rule the phonons' mean energy, so the Huang–Rhys factor is a lower bound. In our tests in GaN, this method's emission peaks were 0.15 to 0.9 eV too low.", "O₂ is taken as no richer than at 1000 K and 1 bar, and all else is at 0 K. With the Fermi level less than 2.91 eV above the valence-band top its energy is below zero, so it would form until it had pushed the Fermi level back.", "HSE06 often makes so wide a gap too narrow, by a few tenths of an eV or, in the widest, by over 2 eV, so levels may lie further from one edge or both than is given, and one just inside the true gap may be missed. The edges' error also passes into the formation energies of charged states, and of those with a shallow or localised carrier."]}, "run_times": {"this_property": ["Our DFT code, r²SCAN single point (16 atoms, 48 k-points): 6 s on 4 vCPUs (AMD EPYC 9R45).", "Our DFT code, HSE06 single point with band energies (16 atoms, 24 k-points, bands at 3 k-points): 78 s on 16 vCPUs (AMD EPYC).", "Our DFT code, r²SCAN single point with band energies (16 atoms, 96 k-points, bands at 4 k-points): 17 s on 4 vCPUs (AMD EPYC).", "Our DFT code, r²SCAN DFPT Γ-point phonons, permittivity and Born charges with their ground state (16 atoms, 48 k-points, further k-points of its own for the field's response): 3.4 min on 4 vCPUs (Intel Xeon Platinum 8488C).", "pydefect, finite-size charge corrections, 17 runs: 2 to 3 s each on 4 vCPUs (AMD EPYC), summing to 47 s.", "Its runs, timed or not, include those on the perfect crystal, and any on an element, but not those behind its hull of competing phases."]}}